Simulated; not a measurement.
{"property": "how strain changes a point defect's energies", "host": "α-quartz", "formula": "SiO2", "defect": "Mg on a site of Si paired with an interstitial Li", "symbol": "Mg_Si–Li_i", "method": "Plane-wave PAW DFT, in a supercell of 144 sites with one k-point away from Γ, Gaussian smearing of 0.01 eV and no symmetry, at 0 K and without vibrations, dispersion or spin–orbit coupling. Each charge starts from its own lowest site, structure and spin, which a search of many sites, rebonded shapes and random moves had found in r²SCAN and HSE06, without strain and with an older build. HSE06 relaxed the atoms to 0.005 eV/Å without strain, and to 0.01 at each strain of the series. DD-r²SCAN, r²SCAN and HSEsol each moved the atoms again, without strain. Each method has its own lattice and elastic constants, and its cutoff's middle is 510 eV in HSE06, 570 eV in DD-r²SCAN, 570 eV in r²SCAN and 570 eV in HSEsol. DD-r²SCAN is a dielectric-dependent global hybrid on r²SCAN, whose 41.7% of exact exchange is the inverse of r²SCAN's optical permittivity. G₀W₀ gives only the slope of the host's gap, on r²SCAN's orbitals and lattice and among 4×4×2 k-points, and warned that its gap or screening isn't converged. Each relaxed cell was searched for lower electronic states, with an open shell's net spin held. A strained one starts from the unstrained structure and magnetic order, so another form may come lower under strain. Dipoles come from the stress less the perfect supercell's, averaged over the defect's own symmetry. Charged formation energies have Kumagai and Oba's correction, with r²SCAN's static permittivity and its slope in the strain. Their dipoles take the band edge's own slope, in place of the program's estimated offset.", "known_error": "Against measurements, and as a share of their mean size, HSE06 missed the volumes of 12 dopants in Si, Ge, GaAs and diamond by 20% on average, the pressure shifts of 16 levels in Si, Ge, GaAs and InP by 19%, and the traceless dipoles of 6 defects in Si and diamond by 26%, with every clear sign right. Most of those levels' shifts are largely the band's own. No other host was checked, and so no oxide or nitride.", "definitions": "Strain and stress are positive in tension. The conventional cell's a lies along x and its b in the plane of x and y, and tensors are listed as xx, yy, zz, yz, xz and xy. The elastic dipole is minus the formation energy's slope in the strain, with the atoms' chemical potentials fixed. The relaxation volume is that energy's slope in the pressure, where 1 Å³ is 6.24 meV/GPa. It's the crystal's change of volume at a fixed number of sites. An atom's listed neighbours are only its nearest, and may leave out bonds that are over about a tenth longer. A charged defect's values depend on where its electrons go, and have the Fermi level tied to the valence band's top unless they name the conduction band. Where a strain splits either edge, dipoles and slopes take its mean, while the series takes the highest valence state and the lowest conduction one. Under biaxial strain the crystal is a film on the named plane with a free face, and under uniaxial stress a bar along the named direction with free sides, both by linear elasticity. Slopes are for the printed orientation under each equivalent plane or direction. The series takes at each sign the one that lowers the energy most, as if the defect could turn. Each charge is oriented and turned by itself, so the difference of two charges' printed slopes needn't be a level's. The values hold only for the printed form and its copies under the host's symmetry. Any form on an unlike site or along an unlike bond wasn't strained, though it can lie close in energy and have slopes of the other sign.", "notes": ["In this host relaxation volumes, and the slopes that follow from them, can depend on the supercell's size. In r²SCAN a larger supercell changed 5 of 14 tested states' relaxation volumes in this host by 12 to 26%.", "A charged state's volume from the pressure series' energies is rough in this host. A level that involves a strongly relaxed state can depend on the cell. ", "At the charge +1: Another spin lay close in the search, so the spin is uncertain.", "By the search it can also take the charge +2, at which it wasn't strained.", "All the methods share a supercell and k-point that needn't have the host's symmetry. Where an unpaired electron has nearly equal orbitals to choose from, that can pick one or turn the dipole.", "r²SCAN has no value for the charge 0, since its spin was shared out differently."], "host_crystal": {"space_group": "P3_221", "a_b_c_Å": {"HSE06": [4.982, 4.982, 5.467], "DD-r²SCAN": [4.904, 4.904, 5.392], "r²SCAN": [4.919, 4.919, 5.416], "HSEsol": [4.932, 4.932, 5.418]}, "volume_per_atom_Å3": {"HSE06": 13.06, "DD-r²SCAN": 12.48, "r²SCAN": 12.61, "HSEsol": 12.68}, "bulk_modulus_GPa": {"HSE06": 32, "DD-r²SCAN": 36, "r²SCAN": 38, "HSEsol": 31}, "elastic_constants_in_HSE06_GPa": {"C11": 87, "C12": -3, "C13": 7, "C14": 20, "C24": -20, "C33": 94, "C44": 55, "C56": 20, "C66": 45}, "band_gap_eV": {"HSE06": 7.7, "DD-r²SCAN": 10.63, "r²SCAN": 6.61, "HSEsol": 7.73}, "gap_under_pressure_meV_per_GPa": {"HSE06": 105.0, "DD-r²SCAN": 129.0, "r²SCAN": 93.1, "HSEsol": 104.0, "G₀W₀": 77.2}, "dipole_to_add_per_unit_charge_for_the_conduction_band_in_HSE06_eV": [3.5, 3.5, 3.0, 0.0, 0.0, 0.0]}, "states": [{"charge": 1, "net_spin_μB": 2, "structure_in_HSE06": {"point_group_within_0.04_Å": "1", "in_words": "One Li lies between the sites, with 4 O at 1.90 to 2.07 Å and 1 Mg at 2.60 Å. One Mg has 4 O at 1.87 to 1.97 Å and 1 Li at 2.60 Å, and lies 0.21 Å from a site of Si, which in the perfect crystal has 4 neighbours at a mean 1.61 Å. The host's other largest moves are O by 0.54 Å, O by 0.52 Å, Si by 0.31 Å and Si by 0.30 Å. The largest moments, in μB, are 0.81 on O and 0.80 on O.", "nearest_atoms_Å": ["Mg 0.69 1.11 0.03", "Li -0.62 -1.13 0.03", "O -0.61 0.40 1.16", "O 0.71 -0.38 -1.10", "O 0.12 2.80 -0.79", "O 2.44 1.50 0.86", "O -2.35 -2.03 -0.66", "O -0.55 -3.05 0.74", "Si 3.33 0.68 2.02", "Si -1.05 3.17 -1.93"]}, "Bader_charges_and_volumes_in_HSE06": "Li +0.90 e and 3.2 Å³; Mg +1.76 e and 5.2 Å³; the perfect host's O -1.68 e and 18.2 Å³; the perfect host's Si +3.35 e and 2.7 Å³", "elastic_dipole_eV": {"HSE06": [6.9, 2.5, 2.9, 0.1, 0.3, -3.5], "DD-r²SCAN": [6.8, 2.7, 3.5, 0.3, -0.1, -3.4], "r²SCAN": [8.0, 3.5, 3.4, 0.4, 0.0, -3.8], "HSEsol": [6.4, 2.2, 2.7, 0.4, -0.1, -3.4]}, "relaxation_volume_Å3": {"HSE06": 20.9, "DD-r²SCAN": 19.5, "r²SCAN": 21.5, "HSEsol": 19.8}, "relaxation_volume_with_the_Fermi_level_at_the_conduction_band_Å3": {"HSE06": 37.7, "DD-r²SCAN": 40.1, "r²SCAN": 36.4, "HSEsol": 36.5}, "slopes_of_the_formation_energy": {"meV_per_%_of_biaxial_strain": {"(0 0 1)": {"HSE06": -90, "DD-r²SCAN": -89, "r²SCAN": -107, "HSEsol": -82}}, "meV_per_%_of_strain_under_uniaxial_stress": {"[1 0 0]": {"HSE06": -66, "DD-r²SCAN": -60, "r²SCAN": -70, "HSEsol": -58}, "[1 1 0]": {"HSE06": 1, "DD-r²SCAN": 7, "r²SCAN": 6, "HSEsol": 6}, "[0 1 0]": {"HSE06": -64, "DD-r²SCAN": -60, "r²SCAN": -71, "HSEsol": -58}}}}, {"charge": 0, "net_spin_μB": 1, "structure_in_HSE06": {"point_group_within_0.04_Å": "1", "in_words": "One Mg has 4 O at 1.83 to 2.00 Å and 1 Li at 2.61 Å, and lies 0.27 Å from a site of Si, which in the perfect crystal has 4 neighbours at a mean 1.61 Å. One Li lies between the sites, with 2 O at 1.86 to 1.87 Å, 2 O at 2.04 to 2.11 Å and 1 Mg at 2.61 Å. The host's other largest moves are O by 0.51 Å, O by 0.47 Å, O by 0.39 Å and O by 0.33 Å. The largest moments, in μB, are 0.82 on O.", "nearest_atoms_Å": ["Mg 0.55 1.19 -0.07", "Li -0.60 -1.15 0.01", "O 0.06 2.80 -0.79", "O -0.61 0.32 1.16", "O 0.69 -0.39 -1.11", "O -0.58 -3.08 0.67", "O 2.36 1.46 0.73", "O -2.36 -2.03 -0.74", "O -0.22 3.76 -3.22", "O -2.01 4.28 -1.32"]}, "Bader_charges_and_volumes_in_HSE06": "Mg +1.75 e and 5.1 Å³; Li +0.90 e and 3.2 Å³", "elastic_dipole_eV": {"HSE06": [7.2, 4.9, 2.7, -2.2, -0.8, -4.4], "DD-r²SCAN": [7.5, 4.8, 3.2, -1.8, -1.2, -4.2], "HSEsol": [6.9, 4.6, 2.5, -2.0, -1.3, -4.3]}, "relaxation_volume_Å3": {"HSE06": 25.7, "DD-r²SCAN": 23.7, "HSEsol": 25.0}, "slopes_of_the_formation_energy": {"meV_per_%_of_biaxial_strain": {"(0 0 1)": {"HSE06": -118, "DD-r²SCAN": -118, "HSEsol": -112}}, "meV_per_%_of_strain_under_uniaxial_stress": {"[1 0 0]": {"HSE06": -77, "DD-r²SCAN": -73, "HSEsol": -71}, "[1 1 0]": {"HSE06": -9, "DD-r²SCAN": -1, "HSEsol": -2}, "[0 1 0]": {"HSE06": -83, "DD-r²SCAN": -77, "HSEsol": -75}}}}, {"charge": -1, "net_spin_μB": 0, "structure_in_HSE06": {"point_group_within_0.1_Å": "2", "in_words": "One Li lies between the sites, with 2 O at 1.84 Å, 2 O at 2.08 to 2.10 Å and 1 Mg at 2.63 Å. One Mg has 4 O at 1.86 to 1.95 Å and 1 Li at 2.63 Å, and lies 0.29 Å from a site of Si, which in the perfect crystal has 4 neighbours at a mean 1.61 Å. The host's other largest moves are O by 0.48 Å, O by 0.46 Å, O by 0.34 Å and O by 0.34 Å.", "nearest_atoms_Å": ["Mg -1.32 -0.04 -0.03", "Li 1.31 -0.03 -0.03", "O 0.08 -0.73 1.13", "O 0.08 0.65 -1.21", "O -2.32 1.37 0.66", "O -2.36 -1.43 -0.70", "O 2.98 1.00 0.69", "O 2.98 -1.06 -0.74", "O -2.68 -3.93 -1.34", "O -2.67 3.87 1.26"]}, "Bader_charges_and_volumes_in_HSE06": "Li +0.90 e and 3.1 Å³; Mg +1.75 e and 5.0 Å³", "elastic_dipole_eV": {"HSE06": [1.8, 10.7, 1.9, 0.7, 0.0, 0.1], "DD-r²SCAN": [2.1, 11.2, 2.1, 0.2, 0.0, 0.0], "r²SCAN": [2.4, 11.1, 2.6, 0.2, 0.0, 0.0], "HSEsol": [1.7, 10.4, 1.7, 0.3, 0.0, 0.0]}, "relaxation_volume_Å3": {"HSE06": 25.2, "DD-r²SCAN": 23.8, "r²SCAN": 23.5, "HSEsol": 25.0}, "relaxation_volume_with_the_Fermi_level_at_the_conduction_band_Å3": {"HSE06": 8.3, "DD-r²SCAN": 3.1, "r²SCAN": 8.6, "HSEsol": 8.3}, "slopes_of_the_formation_energy": {"meV_per_%_of_biaxial_strain": {"(0 0 1)": {"HSE06": -122, "DD-r²SCAN": -129, "r²SCAN": -129, "HSEsol": -119}}, "meV_per_%_of_strain_under_uniaxial_stress": {"[1 0 0]": {"HSE06": -10, "DD-r²SCAN": -2, "r²SCAN": -2, "HSEsol": -4}, "[1 1 0]": {"HSE06": -84, "DD-r²SCAN": -81, "r²SCAN": -80, "HSEsol": -78}, "[0 1 0]": {"HSE06": -82, "DD-r²SCAN": -81, "r²SCAN": -80, "HSEsol": -78}}}}], "levels": [{"transition": "(+1/0)", "above_the_valence_band_eV": {"HSE06": 1.12, "DD-r²SCAN": 2.93, "HSEsol": 1.08}, "growth_of_its_distance_from_the_valence_band_meV_per_GPa": {"HSE06": 30, "DD-r²SCAN": 26, "HSEsol": 32}, "growth_of_its_distance_from_the_conduction_band_meV_per_GPa": {"HSE06": 75, "DD-r²SCAN": 103, "HSEsol": 72}}, {"transition": "(0/-1)", "above_the_valence_band_eV": {"HSE06": 2.0, "DD-r²SCAN": 3.86, "HSEsol": 1.94}, "growth_of_its_distance_from_the_valence_band_meV_per_GPa": {"HSE06": -3, "DD-r²SCAN": 1, "HSEsol": 0}, "growth_of_its_distance_from_the_conduction_band_meV_per_GPa": {"HSE06": 108, "DD-r²SCAN": 128, "HSEsol": 104}}], "agreement_of_the_methods": "Each of the defect's volumes and slopes has 3 to 4 methods. Of the 19 that aren't close to zero, they agree on every sign, and their range is a median 9% of the largest size. They agree on the order of the charges' volumes.", "series_in_HSE06": {"hydrostatic_pressure": {"volume_change_%": [-1.5, 0.0, 1.5], "pressure_GPa": [0.52, 0.0, -0.45], "band_gap_eV": [7.754, 7.702, 7.649], "charge_+1": {"change_in_formation_energy_meV": [63, 0, -58], "the_same_at_the_conduction_band_meV": [115, 0, -111], "mean_distance_from_Li_to_its_4_nearest_O_Å": [1.974, 1.981, 1.986], "mean_distance_from_Mg_to_its_4_nearest_O_Å": [1.915, 1.917, 1.918]}, "charge_0": {"change_in_formation_energy_meV": [77, 0, -75], "mean_distance_from_Mg_to_its_4_nearest_O_Å": [1.908, 1.909, 1.91], "mean_distance_from_Li_to_its_3_nearest_O_Å": [1.922, 1.924, 1.926]}, "charge_-1": {"change_in_formation_energy_meV": [76, 0, -75], "mean_distance_from_Li_to_its_2_nearest_O_Å": [1.837, 1.837, 1.837], "mean_distance_from_Mg_to_its_4_nearest_O_Å": [1.902, 1.904, 1.906]}, "(+1/0)_above_the_valence_band_eV": [1.134, 1.12, 1.103], "(0/-1)_above_the_valence_band_eV": [2.0, 2.0, 2.0]}, "biaxial_strain_on_(0 0 1)": {"strain_%": [-2.0, -1.0, 0.0, 1.0, 2.0], "stress_GPa": [-1.82, -0.88, 0.0, 0.78, 1.53], "volume_change_per_unit_strain": 1.85, "band_gap_eV": [7.834, 7.768, 7.702, 7.633, 7.55], "rise_of_the_valence_top_beyond_its_mean_slope_meV": [-1, -1, 0, 4, 21], "charge_+1": {"change_in_formation_energy_meV": [161, 84, 0, -91, -185], "the_same_at_the_conduction_band_meV": [293, 150, 0, -160, -337], "mean_distance_from_Li_to_its_4_nearest_O_Å": [1.965, 1.973, 1.981, 1.988, 1.993], "mean_distance_from_Mg_to_its_4_nearest_O_Å": [1.914, 1.916, 1.917, 1.917, 1.916]}, "charge_0": {"change_in_formation_energy_meV": [220, 113, 0, -122, -259], "mean_distance_from_Mg_to_its_4_nearest_O_Å": [1.906, 1.908, 1.909, 1.909, 1.908], "mean_distance_from_Li_to_its_3_nearest_O_Å": [1.919, 1.922, 1.924, 1.925, 1.924]}, "charge_-1": {"change_in_formation_energy_meV": [244, 122, 0, -124, -259], "mean_distance_from_Li_to_its_2_nearest_O_Å": [1.837, 1.838, 1.837, 1.835, 1.832], "mean_distance_from_Mg_to_its_4_nearest_O_Å": [1.899, 1.901, 1.904, 1.907, 1.91]}, "(+1/0)_above_the_valence_band_eV": [1.179, 1.149, 1.12, 1.089, 1.046], "(0/-1)_above_the_valence_band_eV": [2.025, 2.01, 2.0, 1.998, 2.0]}, "uniaxial_stress_along_[1 0 0]_unless_another_is_named": {"strain_%": [-1.0, 0.0, 1.0], "stress_GPa": [-0.8, 0.0, 0.8], "volume_change_per_unit_strain": 0.89, "band_gap_eV": [7.733, 7.702, 7.657], "rise_of_the_valence_top_beyond_its_mean_slope_meV": [0, 0, 13], "charge_+1": {"direction": ["[1 1 0]", null, "[1 0 0]"], "change_in_formation_energy_meV": [-2, 0, -57], "the_same_at_the_conduction_band_meV": [29, 0, -102], "mean_distance_from_Li_to_its_4_nearest_O_Å": [1.975, 1.981, 1.984], "mean_distance_from_Mg_to_its_4_nearest_O_Å": [1.918, 1.917, 1.918]}, "charge_0": {"direction": ["[1 1 0]", null, "[0 1 0]"], "change_in_formation_energy_meV": [8, 0, -86], "mean_distance_from_Mg_to_its_4_nearest_O_Å": [1.91, 1.909, 1.91], "mean_distance_from_Li_to_its_3_nearest_O_Å": [1.922, 1.924, 1.922]}, "charge_-1": {"direction": ["[1 0 0]", null, "[1 1 0]"], "change_in_formation_energy_meV": [8, 0, -98], "mean_distance_from_Li_to_its_2_nearest_O_Å": [1.836, 1.837, 1.836], "mean_distance_from_Mg_to_its_4_nearest_O_Å": [1.905, 1.904, 1.906]}, "(+1/0)_above_the_valence_band_eV": [1.13, 1.12, 1.091], "(0/-1)_above_the_valence_band_eV": [2.001, 2.0, 1.988]}}, "run_times": ["HSE06 relaxation and search for lower states of the perfect supercell, in the DFT code (144 atoms): 24 s on one H200.", "HSE06 relaxation and search for lower states, in the DFT code, 3 runs (145 atoms): 31 to 36 s each on one H100.", "HSE06 relaxations and searches for lower states under strain of the perfect supercell, in the DFT code, 2 runs (144 atoms): 36 to 37 s each on one H100.", "HSE06 relaxations and searches for lower states under strain of the perfect supercell, in the DFT code, 3 runs (144 atoms): 38 to 68 s each on one H200.", "HSE06 relaxations and searches for lower states under strain, in the DFT code, 3 runs (145 atoms): 176 to 206 s each on one H100.", "DD-r²SCAN relaxation and search for lower states of the perfect supercell, in the DFT code (144 atoms): 47 s on one H200.", "DD-r²SCAN relaxation and search for lower states, in the DFT code, 3 runs (145 atoms): 37 to 57 s each on one H100.", "r²SCAN relaxation and search for lower states of the perfect supercell, in the DFT code (144 atoms): 97 s on 8 vCPUs (AMD EPYC).", "r²SCAN relaxation and search for lower states, in the DFT code, 3 runs (145 atoms): 128 to 490 s each on 8 vCPUs (AMD EPYC 9755).", "HSEsol relaxation and search for lower states of the perfect supercell, in the DFT code (144 atoms): 46 s on one H200.", "HSEsol relaxation and search for lower states, in the DFT code, 3 runs (145 atoms): 41 to 44 s each on one H100."]}